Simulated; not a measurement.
{"material": "amorphous Bi₄₀Nb₁₉Te₄₁ oxide", "family": "optical oxide films and glasses", "design": {"base": "Te", "second": "Nb", "second_percent": 19, "third": "Bi", "third_percent": 40, "fourth": null, "fourth_percent": 0}, "nominal_atomic_percent": {"Bi": 13.82, "Nb": 6.56, "O": 65.46, "Te": 14.16}, "method": "One cell of this glass, which learned potentials quenched from the melt and DFT then relaxed. One cell's values scatter about the glass's. Springs kept the hot anions from pairing. So fast a quench leaves more disorder than a real glass has, and the composition may really crystallise or unmix. VASP then calculated the cells in r²SCAN+rVV10 at one k-point, without spin. A cell counts as relaxed if no force is over 0.15 eV/Å. A learned potential proposes how the ions follow a strain or a field, and directions in which it slides are pinned. That can leave one cell's modulus a fifth too high. The moduli are Voigt's averages, an upper bound. Neighbours are counted within 1.32 times the cation's usual distance to its three nearest anions, and their means are over the cations. The mean bond length averages each kind of bond's median. The formation energy is from the elements' crystals and molecules, whose runs had their own cutoff and k-meshes, with no correction. The electrons' responses are plain r²SCAN's. The spectrum is of independent electrons on a finer mesh, with the empty bands raised by HSE06's shift. Tauc's line is fitted where α is 30,000 to 200,000 per cm, and no gap is given where it ends well below the cells' lowest transitions. The index is at 633 nm, from ε∞ in a finite field, with that spectrum's dispersion.", "check_against_measurements": {"summary": "Against measurements on dense films and bulk glasses of oxides and oxynitrides, this method's mean error, and its root-mean-square error in a change, were: density 1% low and 5% (45 cases); Young's modulus 18% low and 21% (29 cases); index 1% high and 3% (34 cases); dielectric constant κ 3% low and 37% (76 cases); Tauc gap 13% low and 23% (31 cases, and 1 with no value). Over amorphous materials of all sorts, they were 1% high and 2% for 50 bond lengths, and 1% high and 13% for 53 coordination numbers. No formation energy or thermal conductivity was compared.", "properties": {"density": {"bar": "met", "least_change_taken_as_resolved": "12%"}, "Young's modulus": {"bar": "missed, with an error in a change of 21% (23% among films), against a bar of 11% and 64% for predicting no change", "least_change_taken_as_resolved": "26%"}, "refractive index": {"bar": "missed, with an error in a change of 4.1% among films, against a bar of 3.5% and 19% for predicting no change", "least_change_taken_as_resolved": "7%"}, "dielectric constant κ": {"bar": "missed, with an error in a change of 37% (45% among films), against a bar of 15% and 90% for predicting no change", "least_change_taken_as_resolved": "57%"}, "Tauc gap": {"bar": "missed, with an error in a change of 23%, against a bar of 9% and 39% for predicting no change", "least_change_taken_as_resolved": "26%"}, "mean bond length": {"bar": "missed, with an error in a change of 2.7% among films, against a bar of 2% and 22% for predicting no change", "least_change_taken_as_resolved": "4%"}, "mean coordination number": {"bar": "missed, with an error in a change of 13% (15% among films), against a bar of 10% and 69% for predicting no change", "least_change_taken_as_resolved": "17%"}}}, "atoms_in_the_cell": {"Bi": 13, "Nb": 7, "O": 65, "Te": 14}, "density_g_per_cm3": 6.415, "youngs_modulus_gpa": 47.418, "mean_coordination": 5.088, "mean_bond_length_angstrom": 2.135, "formation_energy_ev_per_atom": -1.635, "bulk_modulus_gpa": 34.306, "shear_modulus_gpa": 18.674, "failures": [], "structure_from_the_learned_potential": {"cubic_cell_side_angstrom": 11.76, "positions_angstrom": {"Bi": [[0.424, 6.609, 2.036], [7.287, 9.553, 10.948], [0.078, 6.126, 7.962], [10.896, 8.865, 10.74], [2.597, 8.419, 11.554], [5.646, 8.996, 6.227], [5.44, 2.278, 10.187], [4.622, 5.037, 1.215], [8.328, 10.21, 4.19], [9.308, 1.256, 10.699], [8.864, 8.918, 7.882], [5.083, 8.794, 2.459], [7.026, 6.018, 9.166]], "Nb": [[4.477, 3.46, 6.856], [11.055, 8.045, 4.916], [10.445, 5.077, 10.638], [9.237, 1.828, 4.69], [9.395, 3.073, 7.811], [5.471, 5.339, 4.403], [4.408, 10.828, 10.104]], "O": [[8.934, 7.9, 4.774], [10.795, 1.744, 8.811], [2.425, 1.477, 4.393], [1.003, 8.519, 3.793], [5.069, 11.081, 6.222], [11.241, 4.011, 6.906], [3.859, 0.928, 10.129], [2.187, 10.853, 11.234], [10.679, 5.717, 0.66], [1.241, 8.089, 9.066], [1.076, 0.035, 8.889], [5.979, 4.392, 5.98], [10.626, 7.48, 3.059], [5.172, 1.848, 5.646], [10.65, 9.725, 5.333], [4.721, 9.524, 11.402], [10.71, 3.055, 4.415], [8.141, 1.864, 0.818], [8.431, 3.26, 6.296], [9.136, 8.453, 0.152], [10.295, 6.911, 6.483], [8.175, 2.334, 9.013], [3.385, 9.886, 8.814], [4.724, 11.016, 2.289], [9.955, 3.279, 11.135], [2.908, 8.694, 1.84], [8.994, 10.228, 9.631], [3.039, 6.13, 0.036], [7.565, 4.626, 1.311], [7.528, 6.918, 6.933], [7.481, 10.706, 1.997], [3.716, 3.943, 4.833], [3.736, 9.112, 4.225], [0.489, 8.133, 0.515], [9.547, 4.75, 8.733], [9.866, 0.479, 3.765], [3.201, 8.139, 6.957], [8.398, 5.92, 10.955], [7.082, 6.221, 4.145], [6.028, 0.224, 11.649], [0.157, 5.603, 4.559], [0.805, 7.882, 6.341], [11.291, 0.202, 11.304], [0.618, 1.147, 6.385], [8.156, 2.8, 3.413], [4.536, 6.568, 5.597], [2.131, 5.484, 6.742], [9.799, 1.265, 6.598], [10.514, 7.033, 9.723], [6.384, 9.249, 4.282], [7.493, 0.505, 4.917], [3.15, 3.599, 2.09], [2.763, 2.643, 6.921], [5.302, 2.199, 8.086], [0.351, 4.834, 10.012], [1.89, 10.692, 5.348], [5.605, 3.846, 3.13], [4.54, 4.727, 8.238], [5.128, 6.385, 10.193], [3.914, 3.801, 10.694], [7.29, 8.123, 9.227], [4.478, 6.296, 2.912], [7.623, 10.032, 6.588], [6.002, 10.839, 9.261], [6.665, 7.502, 0.647]], "Te": [[11.205, 0.295, 7.623], [8.568, 6.189, 5.519], [4.044, 2.609, 3.47], [1.27, 0.648, 10.724], [6.202, 0.328, 1.782], [1.837, 9.269, 7.728], [2.589, 6.868, 5.546], [8.351, 6.756, 0.956], [2.544, 0.751, 6.126], [3.495, 5.46, 9.852], [0.467, 3.888, 5.275], [6.384, 0.64, 6.533], [2.184, 9.985, 3.526], [8.879, 3.36, 1.716]]}}, "structure_relaxed_by_dft": {"cubic_cell_side_angstrom": 11.704, "positions_angstrom": {"Bi": [[0.453, 6.411, 1.936], [7.122, 9.432, 11.012], [0.193, 6.145, 8.012], [10.864, 8.897, 10.692], [2.616, 8.437, 11.554], [5.652, 9.054, 6.212], [5.199, 2.388, 9.948], [4.577, 5.005, 1.206], [8.457, 10.08, 4.43], [9.18, 1.11, 10.546], [8.91, 8.745, 7.884], [5.161, 8.732, 2.494], [6.939, 5.979, 9.056]], "Nb": [[4.218, 3.594, 6.767], [11.191, 7.912, 4.94], [10.308, 4.958, 10.511], [9.051, 1.773, 4.582], [9.307, 3.007, 7.713], [5.604, 5.309, 4.344], [4.329, 10.997, 10.162]], "O": [[9.012, 7.815, 4.812], [10.649, 1.622, 8.729], [2.405, 1.425, 4.382], [1.133, 8.428, 3.855], [5.057, 11.174, 6.179], [11.14, 3.877, 6.896], [3.556, 1.059, 9.785], [2.189, 10.925, 11.198], [10.518, 5.677, 0.623], [1.398, 7.982, 9.081], [0.931, 11.601, 8.84], [5.818, 4.498, 6.069], [10.699, 7.279, 3.154], [5.048, 2.017, 5.427], [10.714, 9.598, 5.378], [4.791, 9.59, 11.395], [10.44, 3.24, 4.322], [7.904, 1.875, 0.623], [8.272, 3.212, 6.237], [9.139, 8.402, 0.174], [10.362, 6.877, 6.558], [8.08, 2.261, 8.908], [3.452, 9.881, 8.845], [4.646, 10.947, 2.526], [9.89, 3.178, 10.998], [2.964, 8.642, 1.918], [9.191, 10.116, 9.574], [2.981, 6.186, 0.07], [7.467, 4.621, 1.202], [7.568, 6.788, 6.874], [7.135, 10.614, 1.401], [3.641, 4.03, 4.746], [3.811, 9.036, 4.297], [0.54, 8.022, 0.573], [9.428, 4.703, 8.676], [9.901, 0.503, 3.731], [3.374, 8.107, 7.006], [8.386, 5.949, 10.845], [7.291, 5.991, 4.073], [5.13, 0.626, 0.091], [0.359, 5.566, 4.8], [0.999, 7.74, 6.404], [11.198, 0.151, 11.244], [0.567, 1.032, 6.337], [8.022, 2.724, 3.239], [4.832, 6.79, 5.47], [2.91, 5.384, 6.871], [9.734, 1.26, 6.475], [10.51, 7.046, 9.528], [6.494, 9.15, 4.273], [7.435, 0.555, 4.812], [3.059, 3.711, 2.134], [2.581, 2.658, 6.805], [5.095, 2.066, 7.775], [0.326, 4.811, 10.012], [1.979, 10.595, 5.388], [5.571, 3.805, 3.116], [4.543, 4.278, 8.592], [5.005, 6.378, 10.086], [3.721, 3.827, 10.916], [7.182, 8.089, 9.089], [4.626, 6.329, 2.932], [7.779, 10.014, 6.52], [5.954, 11.218, 9.414], [6.675, 7.528, 0.531]], "Te": [[11.052, 0.191, 7.521], [8.696, 6.088, 5.53], [3.954, 2.623, 3.451], [1.185, 0.691, 10.594], [5.967, 0.347, 1.767], [1.97, 9.2, 7.757], [2.891, 6.791, 5.599], [8.352, 6.715, 0.921], [2.498, 0.722, 6.127], [3.391, 5.396, 9.88], [0.326, 3.743, 5.221], [6.245, 0.899, 6.47], [2.279, 9.904, 3.548], [8.728, 3.284, 1.568]]}}, "run_times": ["melt and quench on the learned potential PET-MAD-S 1.6 (with VASP's single points, to correct its pressure), 6 runs (98 to 99 atoms): 7,565 to 9,073 s each on 4 vCPUs (AMD EPYC).", "r²SCAN+rVV10 relaxation in VASP, 6 runs (98 to 99 atoms): 327 to 3,598 s each on 16 vCPUs (AMD EPYC, Intel Xeon).", "r²SCAN response to a field in VASP, 4 runs (98 to 99 atoms): 1,627 to 3,788 s each on 16 vCPUs (AMD EPYC, Intel Xeon).", "r²SCAN response to a field in VASP (again, by damped steps, as the Born charges had missed their sum rule), with no result, 2 runs: 3,810 to 5,421 s each on 16 vCPUs (AMD EPYC, Intel Xeon).", "r²SCAN+rVV10 elastic constants in VASP, 6 runs (98 to 99 atoms): 803 to 1,533 s each on 16 vCPUs (AMD EPYC, Intel Xeon).", "HSE06 levels in VASP, 4 runs (98 to 99 atoms): 127 to 376 s each on 16 vCPUs (AMD EPYC, Intel Xeon).", "r²SCAN optical spectrum in VASP, 4 runs (98 to 99 atoms): 701 to 1,290 s each on 16 vCPUs (AMD EPYC, Intel Xeon).", "r²SCAN response to a field in VASP (again, by damped steps, as the Born charges had missed their sum rule), 2 runs (99 atoms): 3,450 to 4,601 s each on 16 vCPUs (AMD EPYC, Intel Xeon).", "r²SCAN+rVV10 force constants in VASP, 2 runs (99 atoms): 457 to 500 s each on 16 vCPUs (AMD EPYC)."]}